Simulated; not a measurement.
{"formula": "C12H12Cl4Cu2N6", "space_group": "C2/c", "property": "relaxed structure and formation energy", "method": {"name": "r²SCAN+rVV10", "program": "dft", "known_error": "On molecular and organic crystals with hydrogen in our tests, none with a Hubbard U, it put 14 formation energies 0.1 eV per atom below their measured enthalpies, and made volumes 5% too small, on average. Its competing phases and elements may have used any of our builds. Put on one zero, their energies agreed within 0.13 meV per atom in nine of ten, but about one magnetic run in fifty ended in another state."}, "notes": ["The hull is built from a list of measured and predicted phases of these elements, in the same method. Most of those were relaxed by a learned potential and then loosely by DFT, which in a few left the potential's cell as it was.", "In our tests the cohesive energies of 22 transition metals missed by 0.4 eV per atom on average, and a compound carries its elements' errors in proportion.", "The formation energy leaves out zero-point energy, which matters with so much hydrogen, and in our tests those of compounds rich in N–H bonds lay 0.06 to 0.19 eV per atom below their measured enthalpies.", "An organic compound can lie far above the hull and still keep, since its bonds change only over high barriers.", "The groups are judged by their atoms' distances, and leave out bonds to metals.", "A label such as C1 counts that element's sites, in the structure's order.", "The formation energy is relative to fcc Cu, graphite, N₂ molecules, H₂ molecules and Cl₂ molecules.", "Our list of phases has no other structure of this formula, so none was compared.", "r²SCAN binds monovalent Cu in halides too weakly against divalent Cu and the metal, by 0.3 to 0.5 eV for each Cu atom in our tests against measurement. So it makes the real CuCl, CuBr and CuI unstable, and halides with less Cu too stable.", "Without a U, the gap in r²SCAN+rVV10 of a compound with moments on an open d shell can be several times too narrow.", "r²SCAN+rVV10 can choose the wrong magnetic order, or give one to a crystal that really has none."], "structure": {"cell": {"a": 15.321, "b": 7.832, "c": 15.164, "beta": 115.75}, "sites": [["Cu", "8f", 0.1318, 0.1683, 0.4071], ["C", "8f", 0.0135, 0.1869, 0.6153], ["C", "8f", 0.0303, 0.2968, 0.0699], ["C", "8f", 0.0494, 0.3414, 0.1709], ["C", "8f", 0.0755, 0.2621, 0.9388], ["C", "8f", 0.0776, 0.1682, 0.5734], ["C", "8f", 0.0974, 0.3212, 0.0326], ["N", "8f", 0.0139, 0.281, 0.2997], ["N", "8f", 0.0556, 0.2189, 0.4822], ["N", "8f", 0.1259, 0.4351, 0.2253], ["H", "8f", 0.035, 0.1392, 0.6888], ["H", "8f", 0.1285, 0.2742, 0.9099], ["H", "8f", 0.1477, 0.1085, 0.6126], ["H", "8f", 0.147, 0.4457, 0.2985], ["H", "8f", 0.1668, 0.3814, 0.0751], ["H", "8f", 0.1767, 0.4663, 0.2019], ["Cl", "8f", 0.1801, 0.0419, 0.3029], ["Cl", "8f", 0.2421, 0.4551, 0.4614]], "relaxed_in": "r²SCAN+rVV10", "before_relaxation": {"source": "a measured one from the Crystallography Open Database", "space_group": "C2/c", "cell": {"a": 15.173, "b": 8.328, "c": 15.26, "beta": 116.04}, "sites": [["Cu", "8f", 0.1325, 0.1617, 0.4061], ["C", "8f", 0.0137, 0.1911, 0.6154], ["C", "8f", 0.0295, 0.2928, 0.0692], ["C", "8f", 0.049, 0.3326, 0.1712], ["C", "8f", 0.0739, 0.2697, 0.9374], ["C", "8f", 0.0772, 0.165, 0.573], ["C", "8f", 0.0958, 0.3244, 0.0313], ["N", "8f", 0.0146, 0.271, 0.3008], ["N", "8f", 0.0555, 0.2126, 0.4818], ["N", "8f", 0.1258, 0.4224, 0.2258], ["H", "8f", 0.0317, 0.145, 0.6792], ["H", "8f", 0.1181, 0.285, 0.9097], ["H", "8f", 0.1352, 0.11, 0.6061], ["H", "8f", 0.1405, 0.433, 0.2852], ["H", "8f", 0.1515, 0.381, 0.0661], ["H", "8f", 0.1626, 0.446, 0.2021], ["Cl", "8f", 0.1799, 0.0433, 0.3013], ["Cl", "8f", 0.239, 0.4477, 0.462]]}}, "values": {"formation_energy_eV_per_atom": -0.177, "energy_above_hull_meV_per_atom": 215, "cohesive_energy_eV_per_atom": 4.7, "band_gap_eV": 1.23, "gap_is_direct": false, "least_direct_gap_eV": 1.27, "density_g_per_cm3": 2.06, "volume_Å3_per_atom": 11.38, "magnetic_order": "antiferromagnetic", "kind_of_order_is_decided_in_this_method": true, "net_moment_μB_per_formula_unit": 0.0, "covalent_groups_of_non_metals_per_formula_unit": {"C12H12N6": 1}, "dimensions_of_bonding": 1, "is_polar": false, "nearest_neighbours_Å": {"N–H": 1.02, "C–H": 1.08, "C–N": 1.32, "Cu–N": 1.99, "Cu–Cl": 2.25, "H–Cl": 2.26}, "neighbours": {"Cu": "2 N at 1.99 and 2.03 Å (80° apart) and 3 Cl (1 at 2.25, 1 at 2.30 and 1 at 2.71 Å) [distorted CuN₂Cl₃ square pyramid]", "C1, C4 and C6": "1 H at 1.08 Å and 2 C at 1.38 to 1.39 Å (C–C–C 119°)", "C2": "1 N at 1.35 Å and 2 C at 1.39 and 1.47 Å", "C3": "2 N at 1.32 Å (125° apart) and 1 C at 1.47 Å", "C5": "1 H at 1.08 Å, 1 N at 1.33 Å and 1 C at 1.39 Å (N–C–C 122°)", "N1": "1 C at 1.32 Å, 1 N at 1.38 Å (C–N–N 117°) and 1 Cu at 2.03 Å", "N2": "2 C at 1.33 and 1.35 Å (119° apart) and 1 Cu at 1.99 Å", "N3": "2 H at 1.02 Å (116° apart) and 1 C at 1.32 Å", "H1, H2, H3 and H5": "1 C at 1.08 Å", "H4 and H6": "1 N at 1.02 Å, facing 1 Cl at 2.26 to 2.30 Å (N–H···Cl 161 to 163°)", "Cl1": "1 Cu at 2.25 Å", "Cl2": "1 H at 2.26 Å (bonded to another atom) and 2 Cu at 2.30 and 2.71 Å (Cu–Cl–Cu 95°)"}, "shortest_distances_of_other_pairs_Å": {"Cu–C": 2.84, "Cu–Cu": 3.72}, "lowest_mixture_of_other_formulas": [{"formula": "NH4Cl", "space_group": "P-43m", "share_of_atoms": 0.5, "formation_energy_eV_per_atom": -0.706, "structure_is_from": "the Materials Project"}, {"formula": "C", "share_of_atoms": 0.333}, {"formula": "N2", "space_group": "P4_2/mnm", "share_of_atoms": 0.083, "formation_energy_eV_per_atom": -0.047, "structure_is_from": "the Materials Project"}, {"formula": "Cu3Cl4", "space_group": "I-42m", "share_of_atoms": 0.049, "formation_energy_eV_per_atom": -0.725, "structure_is_from": "OQMD"}, {"formula": "Cu", "share_of_atoms": 0.035}], "energy_above_that_mixture_meV_per_atom": 215}, "measured": ["Measured at 120 K: a = 15.173 Å, b = 8.328 Å, c = 15.260 Å and β = 116.04° (Xu et al., Journal of the Chemical Society, Dalton Transactions, 2000; COD 7009301). The relaxed volume is 5.4% smaller. In the measured cell, the relaxed fractional coordinates put every atom but H within 0.11 Å of its measured place, and every H within 0.28 Å. A measured place of H is often rough, above all where it was found with X-rays, which hardly see H and put it too near the atom that it is bonded to."], "notes_on_the_results": {"notes": ["DFT reaches this structure both by itself and after a learned potential has taken the relaxation's first steps. No distortion of lower symmetry was looked for, except any that an order of spins or orbitals brings, so the crystal may be unstable against one.", "Its volume ends 5% smaller than in the measured structure from which it began. The calculation leaves out thermal and zero-point expansion.", "Through its 2 N and 3 Cl, Cu shares an edge with 1 Cu. That count leaves out C.", "The strongest bonds, judged by their lengths, form chains, and the shortest contact between those is H–Cl at 2.30 Å. Between atoms other than H it is C–Cl at 3.28 Å.", "The band gap is indirect, from Γ to the zone-boundary point k = (0.5, 0.5, −0.5). The least direct gap lies at a point near k = (0.36, 0.38, −0.25). Here k is in the reciprocal axes of the conventional cell."]}, "run_times": {"relaxation_and_ground_state": ["The learned potential PET-MAD, first guess at the structure, which DFT may not use (72 atoms): 85 s on 4 vCPUs (AMD EPYC).", "r²SCAN+rVV10 single point, 18 runs: from 10 s (72 atoms, 15 k-points, light settings) to 35 s (144 atoms, 8 k-points, spin-polarised, light settings) on 16 vCPUs (AMD EPYC), summing to 7.1 min.", "r²SCAN+rVV10 relaxation, 6 runs (72 atoms, spin-polarised): from 32 s (24 k-points, 3 steps) to 3.9 min (64 k-points, 5 steps) on 16 vCPUs (AMD EPYC), summing to 11 min.", "r²SCAN+rVV10 single point with band energies, 2 runs (72 atoms, 64 k-points, spin-polarised): 99 s (bands at 66 k-points) and 1.8 min (bands at 59 k-points) on 16 vCPUs (AMD EPYC).", "Together these used 5.9 vCPU-hours."]}}